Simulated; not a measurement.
{"material": "amorphous Si₆₇Al₂₈Sr₅ oxynitride with 56% N", "family": "silicate glasses and oxynitrides", "design": {"base": "Si", "second": "Al", "second_percent": 28, "third": "Sr", "third_percent": 5, "fourth": null, "fourth_percent": 0, "nitrogen": 56}, "nominal_atomic_percent": {"Al": 11.6, "N": 32.8, "O": 25.77, "Si": 27.75, "Sr": 2.07}, "method": "One cell of this glass, which learned potentials quenched from the melt and DFT then relaxed. One cell's values scatter about the glass's. Springs kept the hot anions from pairing. So fast a quench leaves more disorder than a real glass has, and the composition may really crystallise or unmix. VASP then calculated the cells in r²SCAN+rVV10 at one k-point, without spin. A cell counts as relaxed if no force is over 0.15 eV/Å. A learned potential proposes how the ions follow a strain or a field, and directions in which it slides are pinned. That can leave one cell's modulus a fifth too high. The moduli are Voigt's averages, an upper bound. Neighbours are counted within 1.32 times the cation's usual distance to its three nearest anions, and their means are over the cations. The mean bond length averages each kind of bond's median. The formation energy is from the elements' crystals and molecules, whose runs had their own cutoff and k-meshes, with no correction. The electrons' responses are plain r²SCAN's. The spectrum is of independent electrons on a finer mesh, with the empty bands raised by HSE06's shift. Tauc's line is fitted where α is 30,000 to 200,000 per cm, and no gap is given where it ends well below the cells' lowest transitions. The index is at 633 nm, from ε∞ in a finite field, with that spectrum's dispersion.", "check_against_measurements": {"summary": "Against measurements on dense films and bulk glasses of oxides and oxynitrides, this method's mean error, and its root-mean-square error in a change, were: density 1% low and 5% (45 cases); Young's modulus 18% low and 21% (29 cases); index 1% high and 3% (34 cases); dielectric constant κ 3% low and 37% (76 cases); Tauc gap 13% low and 23% (31 cases, and 1 with no value). Over amorphous materials of all sorts, they were 1% high and 2% for 50 bond lengths, and 1% high and 13% for 53 coordination numbers. No formation energy or thermal conductivity was compared.", "properties": {"density": {"bar": "met", "least_change_taken_as_resolved": "12%"}, "Young's modulus": {"bar": "missed, with an error in a change of 21% (23% among films), against a bar of 11% and 64% for predicting no change", "least_change_taken_as_resolved": "26%"}, "refractive index": {"bar": "missed, with an error in a change of 4.1% among films, against a bar of 3.5% and 19% for predicting no change", "least_change_taken_as_resolved": "7%"}, "dielectric constant κ": {"bar": "missed, with an error in a change of 37% (45% among films), against a bar of 15% and 90% for predicting no change", "least_change_taken_as_resolved": "57%"}, "Tauc gap": {"bar": "missed, with an error in a change of 23%, against a bar of 9% and 39% for predicting no change", "least_change_taken_as_resolved": "26%"}, "mean bond length": {"bar": "missed, with an error in a change of 2.7% among films, against a bar of 2% and 22% for predicting no change", "least_change_taken_as_resolved": "4%"}, "mean coordination number": {"bar": "missed, with an error in a change of 13% (15% among films), against a bar of 10% and 69% for predicting no change", "least_change_taken_as_resolved": "17%"}}}, "atoms_in_the_cell": {"Al": 12, "N": 34, "O": 27, "Si": 29, "Sr": 2}, "density_g_per_cm3": 3.116, "youngs_modulus_gpa": 181.942, "mean_coordination": 4.186, "mean_bond_length_angstrom": 1.823, "formation_energy_ev_per_atom": -1.945, "bulk_modulus_gpa": 126.005, "shear_modulus_gpa": 72.237, "failures": [], "structure_from_the_learned_potential": {"cubic_cell_side_angstrom": 10.592, "positions_angstrom": {"Al": [[0.796, 0.145, 0.134], [5.517, 1.322, 6.663], [9.307, 5.809, 8.035], [5.051, 3.478, 4.944], [2.375, 6.158, 6.861], [10.44, 7.519, 3.008], [8.011, 1.775, 4.134], [8.585, 5.106, 4.657], [7.921, 7.724, 6.254], [1.73, 10.497, 6.045], [2.364, 2.88, 10.533], [4.937, 9.114, 2.582]], "N": [[7.452, 6.621, 4.771], [8.031, 4.431, 3.026], [9.375, 7.501, 7.333], [0.038, 9.701, 6.139], [6.591, 6.712, 7.123], [6.409, 9.142, 3.726], [1.752, 7.794, 7.466], [7.908, 9.593, 5.941], [7.771, 1.961, 10.109], [2.379, 6.472, 4.929], [1.997, 9.853, 1.291], [10.305, 5.601, 3.764], [5.542, 3.574, 9.077], [9.93, 0.686, 1.204], [6.473, 1.239, 5.072], [5.199, 6.46, 9.583], [6.675, 4.061, 5.87], [7.715, 7.234, 10.051], [3.898, 7.837, 3.397], [9.494, 5.248, 0.98], [6.739, 4.754, 0.759], [4.307, 0.282, 2.622], [3.912, 8.934, 8.987], [5.711, 0.826, 8.442], [9.157, 8.421, 3.919], [5.399, 8.561, 0.83], [4.895, 5.341, 4.696], [9.427, 0.644, 3.991], [8.649, 2.389, 7.636], [0.986, 9.153, 9.698], [1.513, 1.199, 3.195], [7.691, 7.365, 1.911], [1.539, 4.474, 0.503], [2.84, 7.178, 0.362]], "O": [[4.03, 4.602, 0.395], [2.861, 9.485, 5.239], [6.467, 8.838, 8.585], [7.657, 1.944, 2.162], [8.865, 3.071, 5.01], [10.099, 3.312, 9.811], [4.482, 2.76, 6.667], [1.557, 3.794, 4.269], [0.349, 7.554, 1.337], [7.684, 10.025, 0.539], [5.436, 1.604, 0.484], [3.077, 5.41, 2.563], [2.243, 10.529, 7.706], [3.696, 5.162, 7.446], [2.948, 3.119, 8.858], [10.244, 2.957, 2.556], [1.371, 1.567, 10.001], [5.239, 10.031, 6.47], [5.516, 3.071, 2.622], [0.998, 5.071, 6.435], [3.754, 2.513, 4.217], [8.172, 4.721, 8.948], [1.732, 1.634, 5.753], [3.151, 2.058, 1.374], [9.001, 4.946, 6.482], [1.122, 8.451, 3.682], [0.122, 5.691, 9.059]], "Si": [[5.185, 9.788, 8.192], [4.161, 3.717, 8.001], [5.438, 4.882, 10.227], [1.1, 5.234, 4.799], [4.705, 1.773, 1.92], [1.531, 8.343, 0.587], [2.779, 5.527, 0.969], [0.198, 8.265, 7.028], [7.59, 7.874, 3.545], [6.229, 5.735, 5.72], [0.056, 4.789, 10.386], [3.763, 6.2, 3.809], [8.609, 3.149, 9.155], [6.474, 10.084, 5.142], [8.187, 3.47, 6.453], [8.291, 0.961, 0.882], [2.241, 9.125, 8.513], [9.372, 9.79, 4.909], [9.672, 4.463, 2.497], [6.959, 3.642, 2.051], [10.433, 1.308, 2.752], [4.33, 7.8, 10.318], [7.101, 8.447, 0.66], [2.665, 0.456, 2.184], [6.064, 1.985, 9.642], [6.531, 7.142, 8.749], [2.536, 8.221, 4.33], [7.966, 6.058, 0.768], [2.175, 2.313, 4.35]], "Sr": [[0.862, 2.662, 7.728], [8.483, 10.375, 8.283]]}}, "structure_relaxed_by_dft": {"cubic_cell_side_angstrom": 10.579, "positions_angstrom": {"Al": [[0.784, 0.135, 0.124], [5.484, 1.314, 6.647], [9.333, 5.785, 8.009], [5.055, 3.465, 4.898], [2.371, 6.153, 6.866], [10.448, 7.503, 3.022], [7.992, 1.761, 4.125], [8.58, 5.101, 4.653], [7.904, 7.713, 6.255], [1.734, 10.476, 6.04], [2.362, 2.873, 10.511], [4.935, 9.106, 2.583]], "N": [[7.445, 6.615, 4.768], [8.029, 4.44, 3.021], [9.365, 7.484, 7.326], [0.034, 9.698, 6.152], [6.561, 6.711, 7.11], [6.402, 9.128, 3.729], [1.762, 7.798, 7.45], [7.904, 9.575, 5.943], [7.76, 1.963, 10.092], [2.383, 6.465, 4.93], [1.993, 9.831, 1.269], [10.307, 5.601, 3.757], [5.538, 3.58, 9.058], [9.913, 0.685, 1.191], [6.46, 1.231, 5.07], [5.194, 6.456, 9.575], [6.658, 4.053, 5.859], [7.701, 7.231, 10.044], [3.892, 7.825, 3.385], [9.479, 5.233, 0.969], [6.725, 4.748, 0.763], [4.3, 0.279, 2.607], [3.905, 8.929, 8.991], [5.676, 0.838, 8.444], [9.152, 8.406, 3.908], [5.386, 8.556, 0.835], [4.893, 5.329, 4.669], [9.413, 0.634, 3.981], [8.65, 2.384, 7.623], [0.956, 9.126, 9.674], [1.51, 1.197, 3.166], [7.657, 7.354, 1.911], [1.532, 4.456, 0.509], [2.831, 7.16, 0.359]], "O": [[4.025, 4.585, 0.401], [2.882, 9.495, 5.226], [6.466, 8.835, 8.584], [7.648, 1.942, 2.169], [8.844, 3.058, 4.992], [10.096, 3.304, 9.785], [4.467, 2.762, 6.644], [1.561, 3.787, 4.279], [0.349, 7.524, 1.348], [7.652, 10.024, 0.538], [5.458, 1.669, 0.527], [3.053, 5.398, 2.564], [2.227, 10.532, 7.71], [3.703, 5.173, 7.434], [2.944, 3.124, 8.84], [10.227, 2.953, 2.549], [1.375, 1.547, 9.975], [5.244, 10.014, 6.473], [5.521, 3.081, 2.674], [0.992, 5.068, 6.443], [3.752, 2.487, 4.185], [8.179, 4.727, 8.931], [1.728, 1.617, 5.729], [3.144, 2.056, 1.357], [8.988, 4.933, 6.463], [1.126, 8.454, 3.699], [0.146, 5.69, 9.048]], "Si": [[5.179, 9.783, 8.199], [4.162, 3.721, 7.98], [5.43, 4.88, 10.217], [1.102, 5.226, 4.801], [4.691, 1.794, 1.954], [1.517, 8.321, 0.583], [2.769, 5.509, 0.966], [0.196, 8.264, 7.047], [7.582, 7.864, 3.544], [6.21, 5.726, 5.71], [0.058, 4.78, 10.37], [3.756, 6.192, 3.8], [8.602, 3.148, 9.136], [6.473, 10.071, 5.143], [8.167, 3.452, 6.436], [8.277, 0.967, 0.876], [2.239, 9.119, 8.512], [9.364, 9.77, 4.903], [9.664, 4.462, 2.489], [6.955, 3.645, 2.057], [10.416, 1.302, 2.74], [4.324, 7.79, 10.313], [7.084, 8.438, 0.658], [2.664, 0.447, 2.162], [6.046, 2.0, 9.64], [6.522, 7.136, 8.735], [2.548, 8.215, 4.333], [7.957, 6.051, 0.772], [2.168, 2.3, 4.327]], "Sr": [[0.865, 2.613, 7.708], [8.501, 10.387, 8.283]]}}, "run_times": ["melt and quench on the learned potential PET-MAD-S 1.6 (with VASP's single points, to correct its pressure), 6 runs (103 to 104 atoms): 7,622 to 8,171 s each on 4 vCPUs (AMD EPYC).", "r²SCAN+rVV10 relaxation in VASP, 6 runs (103 to 104 atoms): 220 to 511 s each on 16 vCPUs (AMD EPYC, Intel Xeon).", "r²SCAN response to a field in VASP, 4 runs (103 to 104 atoms): 486 to 1,069 s each on 16 vCPUs (AMD EPYC, Intel Xeon).", "r²SCAN+rVV10 force constants in VASP, 4 runs (103 to 104 atoms): 587 to 1,025 s each on 16 vCPUs (AMD EPYC, Intel Xeon).", "r²SCAN+rVV10 elastic constants in VASP, 6 runs (103 to 104 atoms): 583 to 1,051 s each on 16 vCPUs (AMD EPYC, Intel Xeon).", "HSE06 levels in VASP, 4 runs (103 to 104 atoms): 94 to 164 s each on 16 vCPUs (AMD EPYC, Intel Xeon).", "r²SCAN optical spectrum in VASP, 4 runs (103 to 104 atoms): 322 to 1,083 s each on 16 vCPUs (AMD EPYC, Intel Xeon)."]}